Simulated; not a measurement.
{"formula": "SrMo3(BO3)4", "space_group": "P1", "property": "Bader charges", "method": {"name": "r²SCAN+U (U = 2.7 eV on Mo), with Bader's analysis of the density", "program": "our DFT code", "known_error": "In our tests on over 100 crystals, our DFT code's and VASP's mean charges of an element differed by 0.01 e in the median, and by about 0.3 e at most, in perchlorates, where our DFT code's match a calculation with all the electrons."}, "notes": ["Sites are numbered by element in the order of the structure's list, and are given only where an element's atoms differ by 0.05 e or more.", "A Bader charge is not an oxidation state: in a salt it's usually smaller, and in an alloy it also counts how the atoms share the space.", "Our own script averages the atoms' charges, and gives any maximum of the density on a bond between two like atoms of a non-metal or metalloid to those atoms.", "The remaining notes are on the crystal's structure and ground state.", "The gap in r²SCAN+U may be too narrow, but a U on Mo or W can also open a gap in a crystal that is really a metal.", "r²SCAN+U can choose the wrong magnetic order, or give one to a crystal that really has none.", "With a U, an order of the d orbitals can distort a crystal far more than it really does."], "caution": "The crystal's structure or ground state is in some doubt; see the notes after the results.", "structure": {"cell": {"a": 6.252, "b": 6.254, "c": 6.315, "alpha": 103.46, "beta": 102.97, "gamma": 103.09}, "sites": [["Sr", "1a", 0, 0, 0], ["Mo", "1a", 0.0044, 0.5495, 0.4474], ["Mo", "1a", 0.4509, 0.9985, 0.5551], ["Mo", "1a", 0.5583, 0.4411, 0.9992], ["B", "1a", 0.0598, 0.5001, 0.9404], ["B", "1a", 0.4995, 0.9401, 0.062], ["B", "1a", 0.5048, 0.4975, 0.4998], ["B", "1a", 0.9463, 0.0553, 0.5019], ["O", "1a", 0.0345, 0.6207, 0.7919], ["O", "1a", 0.0883, 0.9134, 0.5036], ["O", "1a", 0.2276, 0.3925, 0.9805], ["O", "1a", 0.3655, 0.6368, 0.5005], ["O", "1a", 0.3772, 0.965, 0.2103], ["O", "1a", 0.5114, 0.0912, 0.9268], ["O", "1a", 0.512, 0.364, 0.646], ["O", "1a", 0.6079, 0.7726, 0.0223], ["O", "1a", 0.6389, 0.4894, 0.3533], ["O", "1a", 0.8002, 0.039, 0.6316], ["O", "1a", 0.9076, 0.4884, 0.0762], ["O", "1a", 0.9646, 0.1997, 0.3716]], "relaxed_in": "r²SCAN+U (U = 2.7 eV on Mo)", "starting_structure": "a calculated one from the Alexandria database"}, "values": {"mean_charges_e": {"Sr": 1.68, "Mo": 2.19, "B": 2.42, "O": -1.5}, "charges_of_unlike_sites_e": {"Mo1": 2.06, "Mo2": 2.06, "Mo3": 2.46, "O1": -1.53, "O2": -1.51, "O3": -1.47, "O4": -1.5, "O5": -1.53, "O6": -1.46, "O7": -1.47, "O8": -1.47, "O9": -1.47, "O10": -1.53, "O11": -1.46, "O12": -1.53}, "mean_basin_volumes_Å3": {"Sr": 16.4, "Mo": 12.0, "B": 1.5, "O": 13.8}}, "ground_state": {"method": "r²SCAN+U", "program": "our DFT code", "energy_above_hull_meV_per_atom": 53, "magnetic_order": "antiferromagnetic"}, "notes_on_the_results": {"notes": ["The remaining notes are on the crystal's structure and ground state.", "The crystal's structure is within 0.1 Å of space group C2.", "The crystal's relaxation began in space group R32 with 20 atoms in the primitive cell, and didn't keep that symmetry.", "Against the structure on which the magnetic orders were first compared, the lowest one's relaxation shifts atoms by up to 0.11 Å.", "A U works against bonds between atoms of Mo or W, and favours moments in their place: in our tests with r²SCAN, it removed the pairs of MoO₂'s measured structure, and took the real La₂Mo₂O₇ from 9 to 67 meV per atom above the hull. Here such atoms have moments and lie near enough to bond, so those moments, the structure and any gap may be false, and the crystal may seem more stable than it is."]}, "run_times": {"this_property": ["Our DFT code, r²SCAN+U single point with Bader charges (40 atoms, 100 k-points, spin-polarised): 1.9 min on 16 vCPUs (AMD EPYC)."]}}